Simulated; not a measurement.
{"formula": "SrAlI", "space_group": "R3m", "property": "band gap", "method": {"name": "HSE06, without phonons or spin–orbit coupling, but for the values that name the coupling", "program": "dft", "known_error": "In our tests HSE06 closed several narrow gaps, of up to 0.3 eV, and an optical one of 0.75 eV. A zero can also be false where the real crystal has a lower symmetry."}, "notes": ["The calculation keeps the crystal's symmetry, so it could miss a gap that needs orbitals or charges to order, or atoms to pair."], "caution": "The crystal's structure or ground state is in some doubt; see the notes after the results.", "values": {"band_gap_eV": 0.0, "band_gap_with_spin_orbit_eV": 0.0}, "structure": {"cell": {"a": 4.547, "c": 36.133}, "sites": [["Sr", "3a", 0, 0, 0], ["Sr", "3a", 0, 0, 0.133], ["Al", "3a", 0, 0, 0.3998], ["Al", "3a", 0, 0, 0.7331], ["I", "3a", 0, 0, 0.28], ["I", "3a", 0, 0, 0.5196]], "relaxed_in": "r²SCAN+rVV10", "starting_structure": "a calculated one from the Alexandria database"}, "ground_state": {"method": "r²SCAN+rVV10", "program": "dft", "energy_above_hull_meV_per_atom": 73, "band_gap_eV": 0.0, "band_gap_with_spin_orbit_eV": 0.0, "magnetic_order": "none"}, "notes_on_the_results": {"notes": ["The valence and conduction bands overlap, by at least 0.07 eV.", "When HSE06 is made self-consistent with spin–orbit coupling, any gap is still under 0.05 eV.", "The remaining notes are on the crystal's structure and ground state.", "The crystal's relaxation began in space group Cm with 6 atoms in the primitive cell, and ended within 0.03 Å of the higher symmetry of space group R3m.", "The ground state's bands, in r²SCAN+rVV10, touch or overlap only slightly, and that functional can close a real gap."]}, "run_times": {"this_property": ["HSE06 single point with band energies (6 atoms, 72 k-points, bands at 4 k-points): 33 s on 16 vCPUs (Intel Xeon).", "HSE06+SOC single point with band energies (6 atoms, 72 k-points, bands at 1 k-point): 4.0 min on 16 vCPUs (Intel Xeon).", "Together these used 73 vCPU-minutes."]}}